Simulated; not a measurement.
{"step": "CH3CHCH* → CH2CHCH* + H*", "face": "δ-Ni₂Si(100)", "about": "Part of a network of reactions for the thermal atomic layer deposition of Ni2Si on itself. The slab was cut from the crystal at rev-vdW-DF2's lattice (a = 5.016, b = 3.715, c = 7.040 Å), and is 6.9 Å thick, with its lowest 44% of atoms held and Ni outermost. In rev-vdW-DF2 it had the lowest surface energy, by only 1 to 3%, of 57 endings of 9 low-index faces that aren't polar, each in its smallest cell, at chemical potentials midway between those of the film's equilibria with its two neighbouring solids. In rev-vdW-DF2's tests of this slab with Cl, CO and an adatom, a finer k-mesh than the energies' moved an energy of adsorption by up to 0.007 eV (0.5%), a wider cell (where the site was the same) by 0.009 eV (0.7%), and more held layers by 0.07 eV (5.0%), where the percentages are of those energies' mean size. The film is taken to be this form of the crystal, though it may grow in another, or be amorphous.", "method": "Plane-wave PAW DFT in our DFT code. rev-vdW-DF2 made the structures and vibrations, from starts that learned potentials proposed, and r²SCAN+rVV10, optB88-vdW and RPBE are single points on those structures. optB88-vdW is close kin to rev-vdW-DF2, so their agreement shows little, and RPBE has no dispersion, so it binds large fragments too weakly. A star marks what is adsorbed. Each fragment is alone in its cell on a clean face, where a film that grows is crowded and rough. Energies are electronic, with no zero-point energy unless they say so. The slab is Ni48Si24, with its lowest 32 atoms held, in a cell of 1.05 nm² by 25 Å, with a dipole correction. Its k-mesh is 2×2 shifted for structures and 3×3 for energies, which are extrapolated from a Gaussian smearing of 0.2 eV. Each energy had a search for lower electronic states. rev-vdW-DF2's also tested for a magnet, and the other methods have spin only where it found one. Wavenumbers are with the slab held still, so by the reduced mass the stretch of a bond to one of its atoms is too low, by up to about half where that atom is much the lighter. Reactants and products are each at their lowest found, and apart, from runs that aren't among those timed here. Atoms count as bonded within 1.22 times the sum of their covalent radii plus 0.1 Å, and hollows of different stacking aren't told apart.", "search": "The learned potential PET-MAD began 18 scans and 40 guesses with the bonds half made, and refined the lowest, which it also tried at 24 other places. Another learned potential climbed from 32 copies of the lowest tops. DFT tried 3 of the lowest paths, and a lower one may exist. Moves between sites and conformers are taken to be faster than the step. One calculator jumped between all these structures, which is the likely cause of any warning on its trajectory's energy.", "known_errors": ["Against 15 barriers of small molecules on Ru, Rh, Ir and NiAl, derived from measurements (three are those of functionals that match molecular beams, one of them RPBE), the mean absolute error was 0.41 eV (46% of the mean size) in rev-vdW-DF2, 0.50 (55%) in r²SCAN+rVV10, 0.35 (39%) in optB88-vdW and 0.16 (18%) in RPBE. On average rev-vdW-DF2 put the 7 from the gas 0.56 eV (77%) too low, the 5 splittings on the surface 0.29 eV (31%) too low and the 3 recombinations 0.28 eV (22%) too high. In rev-vdW-DF2, 29 differences between them of over 0.2 eV (0.87 on average) were 58% off, and 86% had the right sign. So rev-vdW-DF2 missed our pass mark (0.2 eV and 25%, with differences under 50% off and 85% right in sign). RPBE met it. Trends between faces are barely tested. No measured case had a halogen, a precursor or a large ligand, or was on Mo or a silicide.", "A random 162 steps were searched again on PET-MAD alone, about three times as hard and from another seed. In rev-vdW-DF2 its top was over 0.1 eV lower (about 14% of a typical barrier) in 24, and that much higher in 11. Only 10 of the lower ones were converged saddles that lead to the products, and those were at most 0.5 eV lower.", "As a test of the program alone, VASP made r²SCAN+rVV10 single points on the same structures for 1099 steps of smaller fragments without spin. Its barriers differed from our DFT code's by a mean 0.004 eV (0.6% of their mean size), and by at most 0.03."], "outcome": "The top is a saddle that was converged on DFT's forces, with a negative curvature along its mode. DFT relaxations from its two sides gave the structures before and after it. Those could stop at 0.05 eV/Å, so either may be a shelf and no true minimum.", "top_above_the_reactants_eV": {"rev-vdW-DF2": 0.81, "r²SCAN+rVV10": 0.76, "optB88-vdW": 0.94, "RPBE": 1.04, "range": "0.28 eV, 32% of their mean size (0.18 eV without RPBE)"}, "reaction_energy_eV": {"rev-vdW-DF2": 0.38, "r²SCAN+rVV10": 0.34, "optB88-vdW": 0.46, "RPBE": 0.56, "range": "0.22 eV, 51% of their mean size (0.12 eV without RPBE)", "signs": "agree"}, "rates": {"about": "By transition-state theory, at kT/h over the highest in free energy of the top and the two sides, with no tunnelling, diffusion or count of equivalent paths. Where two fragments meet, a constant is per site, and is to be multiplied by both coverages. The adsorbate's atoms vibrate harmonically on a rigid slab, with imaginary modes and those under 50 cm⁻¹ raised to that, which understates the entropy of what is loosely bound.", "°C": [200, 300, 400], "forward": {"rev-vdW-DF2_zero_point_change_to_the_top_eV": -0.13, "rev-vdW-DF2_prefactor_over_the_top_at_300_°C_per_s": "1.2e+12", "log10_rate_constant_per_s": {"rev-vdW-DF2": [4.8, 6.1, 7.0], "r²SCAN+rVV10": [5.4, 6.6, 7.4], "optB88-vdW": [3.5, 5.0, 6.1], "RPBE": [2.4, 4.1, 5.3], "range": [3.0, 2.5, 2.1], "range_without_RPBE": [1.9, 1.6, 1.3]}}, "backward": {"rev-vdW-DF2_zero_point_change_to_the_top_eV": -0.01, "rev-vdW-DF2_prefactor_over_the_top_at_300_°C_per_s": "4.8e+12", "log10_rate_constant_per_s": {"rev-vdW-DF2": [8.1, 8.9, 9.5], "r²SCAN+rVV10": [8.2, 9.0, 9.6], "optB88-vdW": [7.7, 8.5, 9.2], "RPBE": [7.6, 8.5, 9.1], "range": [0.6, 0.5, 0.5], "range_without_RPBE": [0.5, 0.5, 0.4]}}}, "in_rev-vdW-DF2": {"apart": {"CH3CHCH*": "C to 1 Ni and 1 Si; C to 1 Ni", "CH2CHCH*": "C to 1 Ni and 1 Si; C to 1 Ni (×2)", "H*": "H to 2 Ni"}, "along_the_path": {"before": {"eV_against_the_top_on_the_structures_mesh": -0.84, "parting_C5–H6_Å": 1.1, "bonded": "C to 1 Ni and 1 Si; C to 1 Ni"}, "top": {"eV_against_the_top_on_the_structures_mesh": 0.0, "parting_C5–H6_Å": 1.52, "bonded": "C to 1 Ni and 1 Si; C to 1 Ni (×2); H to 1 Ni"}, "after": {"eV_against_the_top_on_the_structures_mesh": -0.27, "parting_C5–H6_Å": 2.31, "bonded": "C to 1 Ni and 1 Si; C to 1 Ni (×2); H to 2 Ni"}}, "at_the_top": {"bonds_to_the_slab_Å": {"C1–Si(s)": [1.87], "C1–Ni(s)": [2.08], "C3–Ni(s)": [1.97], "C5–Ni(s)": [2.11], "H6–Ni(s)": [1.6]}, "own_bonds_Å": {"C1–H2": 1.1, "C1–C3": 1.43, "C3–H4": 1.09, "C3–C5": 1.45, "C5–H7": 1.09, "C5–H8": 1.09}, "bader_charge_e": -0.78, "bader_charges_e": {"C1": -0.78, "H2": 0.05, "C3": -0.09, "H4": 0.05, "C5": -0.09, "H6": -0.04, "H7": 0.06, "H8": 0.06}, "work_function_eV": {"clean": 4.95, "with_it": 4.32}, "d_band_centre_of_the_bonded_atoms_when_clean_eV": -1.33, "largest_move_of_a_slab_atom_Å": 0.29, "wavenumbers_cm-1": "889i 104 193 235 364 407 488 557 617 770 836 922 1006 1058 1114 1182 1189 1378 1422 1574 3004 3004 3017 3089", "structure_Å": "C1 0.00 0.00 1.11; H2 0.72 -0.73 1.50; C3 -0.10 1.26 1.76; H4 -1.01 1.86 1.69; C5 1.11 1.89 2.27; H6 1.93 2.49 1.14; H7 1.00 2.85 2.78; H8 1.89 1.24 2.69; Si(s) -0.70 -0.29 -0.60; Ni(s) 1.06 1.54 0.19"}}, "run_times": ["a search for a fragment's poses with the learned potential PET-MAD (80 atoms): 355 s on 16 vCPUs (AMD EPYC).", "a search for a step's saddles with the learned potential PET-MAD (80 atoms): 405 s on 16 vCPUs (AMD EPYC).", "rev-vdW-DF2 search for a saddle and its ends in our DFT code, with the learned potential PET-MAD choosing the steps (80 atoms): 734 s on 16 vCPUs (AMD EPYC).", "rev-vdW-DF2 relaxation of a slab in our DFT code (72 atoms): 23 s on 16 vCPUs (AMD EPYC).", "rev-vdW-DF2 single point on a slab in our DFT code, with a search for lower electronic states, 3 runs (72 to 80 atoms): 17 to 405 s each on 16 vCPUs (AMD EPYC).", "r²SCAN+rVV10 single point on a slab in our DFT code, with a search for lower electronic states, 2 runs (72 to 80 atoms): 100 to 128 s each on 16 vCPUs (AMD EPYC).", "optB88-vdW single point on a slab in our DFT code, with a search for lower electronic states, 2 runs (72 to 80 atoms): 37 to 72 s each on 16 vCPUs (AMD EPYC).", "RPBE single point on a slab in our DFT code, with a search for lower electronic states, 2 runs (72 to 80 atoms): 30 to 44 s each on 16 vCPUs (AMD EPYC).", "searches for saddles and their ends with a learned potential, and not DFT (80 atoms): 27 s on one shared H100.", "rev-vdW-DF2 force constants of an adsorbate by finite differences in our DFT code, 2 runs (80 atoms): 283 to 329 s each on 16 vCPUs (AMD EPYC)."]}